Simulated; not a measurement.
{"formula": "Li3NiMn3O8", "space_group": "P-1", "property": "magnetic ground state among collinear orders", "method": {"name": "r²SCAN+U (U = 2.4 eV on Ni and 1.7 eV on Mn)", "program": "dft", "known_error": "On oxides and halides with a U in our tests, it told rightly whether a magnet has a net moment or is an antiferromagnet in 158 of 184, missed measured ordered moments by 0.3 μB on average, and gave an order to 10 of 11 that really have none. Its competing phases and elements may have used any of our builds. Put on one zero, their energies agreed within 0.13 meV per atom in nine of ten, but about one magnetic run in fifty ended in another state."}, "notes": ["The moments are spins alone, and a site's is that within a sphere whose radius is about 0.4 of its atom's shortest bond.", "A label such as Mn1 counts that element's sites, in the structure's order.", "In our tests on oxides, the gap in r²SCAN with a U missed measured ones by 0.5 eV on average, and was about as often too wide as too narrow."], "caution": "Some of these results are doubtful; see the notes after them.", "values": {"magnetic_order": "ferrimagnetic", "kind_of_order_is_decided_in_this_method": false, "net_moment_μB_per_formula_unit": 8.0, "magnetisation_T": 0.66, "site_moments_μB": {"Ni": -1.66, "Mn1": 2.64, "Mn2": 3.35, "Mn3": 2.7, "O1": -0.06, "O2": 0.05, "O3": -0.07, "O4": -0.06}, "list_of_orders": [{"order": "the ground state's order (spins opposed in all of the Mn2–Ni pairs at 2.85 Å, all of the Mn1–Ni pairs at 5.02 Å and all of the Mn3–Ni pairs at 5.04 Å)", "energy_meV_per_magnetic_atom": -14.5}, {"order": "spins opposed in all of the Mn2–Ni pairs at 2.85 Å, none of the Mn1–Ni pairs at 5.02 Å and none of the Mn3–Ni pairs at 5.04 Å", "energy_meV_per_magnetic_atom": -14.4}, {"order": "spins opposed in half of the Mn2–Ni pairs at 2.85 Å, half of the Mn1–Ni pairs at 5.02 Å and none of the Mn3–Ni pairs at 5.04 Å", "energy_meV_per_magnetic_atom": -4.8}, {"order": "parallel spins", "energy_meV_per_magnetic_atom": 0}]}, "structure": {"cell": {"a": 5.702, "b": 5.783, "c": 5.848, "alpha": 118.96, "beta": 118.75, "gamma": 90.41}, "sites": [["Li", "1a", 0, 0, 0], ["Li", "1d", 0.5, 0, 0], ["Li", "1g", 0, 0.5, 0.5], ["Ni", "1c", 0, 0.5, 0], ["Mn", "1b", 0, 0, 0.5], ["Mn", "1e", 0.5, 0.5, 0], ["Mn", "1f", 0.5, 0, 0.5], ["O", "2i", 0.2341, 0.2392, 0.9443], ["O", "2i", 0.2371, 0.2089, 0.4774], ["O", "2i", 0.243, 0.7763, 0.495], ["O", "2i", 0.2864, 0.7605, 0.0476]], "relaxed_in": "r²SCAN+U (U = 2.4 eV on Ni and 1.7 eV on Mn)", "starting_structure": "a calculated one from the Materials Project"}, "ground_state": {"method": "r²SCAN+U", "program": "dft", "energy_above_hull_meV_per_atom": 41}, "notes_on_the_results": {"notes": ["By their coarse meshes of k-points, the list's energies can be several meV off.", "Learned potentials relaxed some other structures of this formula and put them higher, and DFT didn't calculate them, so one may still be lower.", "The magnetic order is undecided, since the lowest states are too close to rank with confidence. One of them has opposed spins and no net moment, and the values are for another. Spins are opposed in all of the Mn2–Ni pairs at 2.85 Å and in none of the Mn1–Mn2 pairs at 2.95 Å.", "This is the lowest state found from 31 collinear starts. The list's distances and energies, per Ni or Mn atom, are from rougher runs with fewer k-points, on the structure relaxed from parallel spins. With the two compared states relaxed and with the full k-points, this state lies 14.8 meV per Ni or Mn atom below parallel spins. The gap depends on the order: in r²SCAN+U and on the same k-points, another state, with opposed spins and no net moment, has a gap that is 0.29 eV wider. The list leaves out further states, from −4.8 up.", "The electrons with a U may settle in several states, and this is the lowest that a search found in this cell."]}}